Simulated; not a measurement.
{"formula": "Ca2MgNi3As4", "space_group": "P-4m2", "property": "electric field gradients and quadrupole couplings", "method": {"name": "r²SCAN", "program": "our DFT code", "known_error": "In our tests on 74 crystals, 83 quadrupole couplings of various elements lay typically 10% from the measured ones, and within 25% four times in five, though small ones can be far off."}, "notes": ["The gradients are for atoms at rest. Vzz is the tensor's principal value of largest size. A coupling is the size of eQVzz/h, for the isotope's tabulated quadrupole moment Q (Stone, IAEA, INDC(NDS)-0833, 2021). A site's number counts its element's sites in the structure's order."], "caution": "Some of these results are doubtful; see the notes after them.", "values": {"sites": {"Ca": {"Vzz_1e21_V_per_m2": 0.82, "asymmetry": 0.19, "isotope": "43Ca", "quadrupole_coupling_size_MHz": 0.807, "highest_NQR_line_MHz": 0.172}, "Mg": {"Vzz_1e21_V_per_m2": -0.02}, "Ni1": {"Vzz_1e21_V_per_m2": 1.67, "asymmetry": 0.0, "isotope": "61Ni", "quadrupole_coupling_size_MHz": 6.53, "highest_NQR_line_MHz": 3.26}, "Ni2": {"Vzz_1e21_V_per_m2": -2.23, "asymmetry": 0.02, "isotope": "61Ni", "quadrupole_coupling_size_MHz": 8.72, "highest_NQR_line_MHz": 4.36}, "As1": {"Vzz_1e21_V_per_m2": -13.7, "asymmetry": 0.0, "Vzz_axis": "along c", "isotope": "75As", "quadrupole_coupling_size_MHz": 103, "highest_NQR_line_MHz": 51.7}, "As2": {"Vzz_1e21_V_per_m2": -14.4, "asymmetry": 0.0, "Vzz_axis": "along c", "isotope": "75As", "quadrupole_coupling_size_MHz": 109, "highest_NQR_line_MHz": 54.3}, "As3": {"Vzz_1e21_V_per_m2": -5.63, "asymmetry": 0.89, "Vzz_axis": "at right angles to c", "isotope": "75As", "quadrupole_coupling_size_MHz": 42.4, "highest_NQR_line_MHz": 23.8}}}, "structure": {"cell": {"a": 4.161, "c": 10.041}, "sites": [["Ca", "2g", 0, 0.5, 0.2656], ["Mg", "1a", 0, 0, 0], ["Ni", "1b", 0.5, 0.5, 0], ["Ni", "2g", 0, 0.5, 0.6134], ["As", "1c", 0.5, 0.5, 0.5], ["As", "1d", 0, 0, 0.5], ["As", "2g", 0, 0.5, 0.8494]], "relaxed_in": "r²SCAN", "starting_structure": "a calculated one from the Alexandria database"}, "ground_state": {"method": "r²SCAN", "program": "our DFT code", "energy_above_hull_meV_per_atom": 81, "magnetic_order": "none"}, "notes_on_the_results": {"notes": ["By Löwdin's projections, As1's p orbital along the axis of Vzz holds 1.41 electrons, and the two across it 1.14 each on average; As2's p orbital along the axis of Vzz holds 1.41 electrons, and the two across it 1.14 each on average; As3's p orbital along the axis of Vzz holds 1.52 electrons, and the two across it 1.41 each on average. These counts move charge from anions to cations, so they compare only between sites with like neighbours, and to about 0.03 electron. In our tests such counts followed large changes of a gradient, but not always those of about 10%.", "The gradient at Ni1 and Ni2 is less sure than the known error says. In our repeats of gradients over 0.3 × 10²¹ V/m² that passed our other checks, our DFT code's and VASP's sizes differed by over a quarter at 17 of 48 sites of Ni and 12 of 44 of Ir, against 4% of all others.", "At Ca, Mg, Ni1 and Ni2, a coarser mesh of k-points may change the gradient by up to a quarter, or by 0.04 × 10²¹ V/m² where it is small.", "At Mg the asymmetry comes out as 0.00, and 25Mg's coupling and highest NQR line as 0.116 and 0.035 MHz. Only Vzz is given as a value, and it shows only that the gradient is near zero, since in a metal so small a one may be mostly the k-mesh's noise.", "Where the asymmetry is near 1, Vzz's sign and axis say little."]}, "run_times": {"this_property": ["Our DFT code, r²SCAN single point with electric field gradients, 2 runs (10 atoms): 21 s (1,152 k-points) and 38 s (2,250 k-points) on 16 vCPUs (AMD EPYC).", "Our DFT code, r²SCAN single point (10 atoms, 486 k-points): 47 s on 4 vCPUs (AMD EPYC).", "Together these used 19 vCPU-minutes."]}}